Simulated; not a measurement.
{"formula": "TlPbPmBr6", "space_group": "P-31c", "property": "refractive index and optical absorption", "method": {"name": "r²SCAN+rVV10 by independent particles, moved to HSE06's gap, without excitons, local fields, phonons or spin–orbit coupling", "program": "our DFT code", "known_error": "We have no test with 4f electrons held in the core, and in our tests on 54 other crystals with direct gaps over 1.2 eV, it missed the refractive index measured below the gap by 3% on average."}, "notes": ["The 4f electrons of Pm are held in the core, so every transition from or to them is missing, and the real crystal can absorb light below these onsets.", "The onsets share the error of HSE06's gap. In our tests on ten halides of Tl or Pb, HSE06 without spin–orbit coupling missed the measured gap by 0.3 eV on average, either way.", "In our tests on five halides of Tl or Pb, HSE06's gap with the coupling was 0.4 to 1.0 eV narrower than the measured one.", "The remaining notes are on the crystal's structure and ground state.", "Pm is calculated as trivalent, with its 4f electrons held in the core, so their moment and levels are left out. Its PAW file is pslibrary's, regenerated with an added f projector that was set by agreement with VASP.", "The gap in r²SCAN+rVV10 is usually too narrow, but the 4f levels that are left out, above all Pr's and Tb's, can really lie inside a wide gap, and make the real one narrower still.", "With spin–orbit coupling a gap in r²SCAN+rVV10 is usually too narrow, so it needn't be nearer the real one than the gap without.", "The ground state's values with spin–orbit coupling are our DFT code's without it, plus the changes that VASP finds in r²SCAN, since our DFT code can't add it with our PAW files that hold 4f electrons in the core."], "caution": "Some of these results are doubtful; see the notes after them.", "structure": {"cell": {"a": 7.633, "c": 13.477}, "sites": [["Tl", "2b", 0, 0, 0], ["Pb", "2c", "1/3", "2/3", 0.25], ["Pm", "2d", "2/3", "1/3", 0.25], ["Br", "12i", 0.0142, 0.3729, 0.6265]], "relaxed_in": "r²SCAN+rVV10", "starting_structure": "a calculated one from the Alexandria database"}, "values": {"refractive_index_at_long_wavelengths": 2.0, "electronic_permittivity": 4.01, "refractive_index_at_589_nm": 2.08, "refractive_index_at_589_nm_by_polarisation": {"across c": 2.1, "along c": 2.04}, "birefringence_at_long_wavelengths": 0.045, "birefringence_at_589_nm": 0.052, "abbe_number": 18, "onset_of_direct_absorption_at_1_per_μm_eV": 4.39, "onset_above_band_gap_eV": 0.11, "onset_of_direct_absorption_at_10_per_μm_eV": 4.64, "direct_absorption_at_589_nm_per_μm": 0, "efficiency_of_an_ideal_solar_cell_0.5_μm_thick_by_direct_absorption_percent": 0.0}, "ground_state": {"method": "r²SCAN+rVV10", "program": "our DFT code", "energy_above_hull_meV_per_atom": 62, "magnetic_order_without_4f_moments": "none"}, "notes_on_the_results": {"notes": ["Every transition is moved up by 0.44 eV, which makes the least direct gap 4.36 eV, as in HSE06. The band gap in HSE06 is 4.29 eV, and without phonons nothing is absorbed between the two.", "The transition across r²SCAN+rVV10's least direct gap, at Γ, is allowed: its Kane energy 2|p|²/m is 2.00 eV, as a mean over polarisations (0.75 across c and 4.5 along c). That is summed over the 3 transitions within about 0.03 eV of the lowest.", "The polarisations' onsets lie close together: their spread, from where one reaches 1 per μm to where all do, is 0.07 eV.", "Up to 11 eV, the mean ε₂, smoothed by 0.1 eV, has peaks of 7.7 at 5.0 eV and 7.0 at 6.0 eV.", "Spin–orbit coupling, which is left out, narrows the least direct gap by an estimated 0.67 eV, and may move the onsets by as much.", "The remaining notes are on the crystal's structure and ground state.", "The ground state's band edges weren't searched for again with spin–orbit coupling, so its gap with that may be too wide."]}, "run_times": {"this_property": ["Our DFT code, HSE06 single point with band energies (18 atoms, 12 k-points, bands at 2 k-points): 2.0 min on 16 vCPUs (Intel Xeon).", "Our DFT code, r²SCAN+rVV10 single point with independent-particle optics (18 atoms, 48 k-points, 204 bands, k·p interpolation between the k-points): 3.1 min on 4 vCPUs (Intel Xeon).", "Our DFT code, r²SCAN+rVV10 single point with independent-particle optics (18 atoms, 48 k-points, 1 k-point for the optics, 63 empty bands): 82 s on 4 vCPUs (Intel Xeon).", "Together these used 50 vCPU-minutes."]}}